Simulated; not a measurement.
{"formula": "Ag2CuAuF6", "space_group": "P-1", "property": "relaxed structure and formation energy", "method": {"name": "r²SCAN", "program": "our DFT code", "known_error": "On oxides and halides in our tests, it missed measured formation enthalpies by 0.07 eV per atom and volumes by 1% on average. Its competing phases and elements may have used any of our builds. Put on one zero, their energies agreed within 0.13 meV per atom in nine of ten, but about one magnetic run in fifty ended in another state."}, "notes": ["A learned potential took the relaxation's first steps, and DFT finished it. No distortion of lower symmetry was looked for, except any that an order of spins or orbitals brings, so the crystal may be unstable against one.", "The values with spin–orbit coupling rest on a further run, with no atom moved and the spins started along c. All the others leave it out.", "The hull is built from a list of measured and predicted phases of these elements, in the same method. Most of those were relaxed by a learned potential and then loosely by DFT, which in a few left the potential's cell as it was.", "In our tests the cohesive energies of 22 transition metals missed by 0.4 eV per atom on average, and a compound carries its elements' errors in proportion.", "A label such as F1 counts that element's sites, in the structure's order.", "The formation energy is relative to fcc Ag, fcc Cu, fcc Au and F₂ molecules.", "Our list of phases has no other structure of this formula, so none was compared.", "Its gap is called direct or indirect in the zone of the magnetic cell, which is twice as large as the crystal's primitive cell and folds its bands.", "r²SCAN can choose the wrong magnetic order, or give one to a crystal that really has none."], "caution": "Some of these results are doubtful; see the notes after them.", "values": {"formation_energy_eV_per_atom": -1.317, "energy_above_hull_meV_per_atom": 68, "cohesive_energy_eV_per_atom": 3.15, "band_gap_eV": 0.85, "gap_is_direct": false, "least_direct_gap_eV": 1.02, "density_g_per_cm3": 7.21, "volume_Å3_per_atom": 13.6, "magnetic_order": "antiferromagnetic", "kind_of_order_is_decided_in_this_method": true, "net_moment_μB_per_formula_unit": 0.0, "formation_energy_with_spin_orbit_eV_per_atom": -1.317, "band_gap_with_spin_orbit_eV": 0.85, "dimensions_of_bonding": 3, "is_polar": false, "nearest_neighbours_Å": {"Cu–F": 1.87, "Au–F": 2.1, "Ag–F": 2.27}, "neighbours": {"Ag": "5 F at 2.27 to 2.59 Å, 1 Au at 3.00 Å and 1 Ag at 3.12 Å [1 more F at 3.06 Å]", "Cu": "6 F (2 at 1.87, 2 at 1.93 and 2 at 2.26 Å) [CuF₆ octahedron, uneven bonds]", "Au": "4 F (2 at 2.10 and 2 at 2.11 Å) and 2 Ag at 3.00 Å [AuF₄ square]", "F1": "1 Au at 2.10 Å, 1 Cu at 2.26 Å and 2 Ag at 2.31 and 2.59 Å", "F2": "1 Cu at 1.87 Å and 2 Ag at 2.27 and 2.51 Å", "F3": "1 Cu at 1.93 Å, 1 Au at 2.11 Å (Cu–F–Au 141°) and 1 Ag at 2.54 Å"}, "shortest_distances_of_other_pairs_Å": {"Ag–Cu": 3.45, "Cu–Au": 3.79}, "lowest_mixture_of_other_formulas": [{"formula": "AgCuF3", "space_group": "P-1", "share_of_atoms": 0.4, "formation_energy_eV_per_atom": -1.578, "structure_is_from": "the Materials Project"}, {"formula": "AgAuF4", "space_group": "I4/mcm", "share_of_atoms": 0.36, "formation_energy_eV_per_atom": -1.29, "structure_is_from": "the Materials Project"}, {"formula": "Ag3CuF6", "space_group": "P2_1/c", "share_of_atoms": 0.2, "formation_energy_eV_per_atom": -1.444, "structure_is_from": "OQMD"}, {"formula": "Au", "share_of_atoms": 0.04}], "energy_above_that_mixture_meV_per_atom": 68}, "structure": {"cell": {"a": 5.114, "b": 5.665, "c": 5.63, "alpha": 116.84, "beta": 89.62, "gamma": 108.71}, "sites": [["Ag", "2i", 0.3011, 0.4908, 0.7092], ["Cu", "1a", 0, 0, 0], ["Au", "1f", 0.5, 0, 0.5], ["F", "2i", 0.1156, 0.8016, 0.5841], ["F", "2i", 0.2548, 0.3573, 0.0796], ["F", "2i", 0.2859, 0.9154, 0.1352]], "relaxed_in": "r²SCAN", "before_relaxation": {"source": "a calculated one from the Alexandria database", "space_group": "P-1", "cell": {"a": 5.207, "b": 5.866, "c": 5.868, "alpha": 117.72, "beta": 90.01, "gamma": 109.11}, "sites": [["Ag", "2i", 0.2943, 0.4899, 0.7204], ["Cu", "1a", 0, 0, 0], ["Au", "1f", 0.5, 0, 0.5], ["F", "2i", 0.1259, 0.791, 0.5723], ["F", "2i", 0.2582, 0.3499, 0.0737], ["F", "2i", 0.2794, 0.9299, 0.1471]]}}, "repeats": [{"of": "relaxation and ground state", "report": ["VASP relaxed Ag₂CuAuF₆ again in r²SCAN, from our DFT code's structure but with its own starting spins, with VASP's own PAW files and energies of the elements. Our DFT code's values are in brackets.", "It has space group P-1, with a = 5.117 Å (5.114 Å), b = 5.658 Å (5.665 Å), c = 5.629 Å (5.630 Å), α = 116.82° (116.84°), β = 89.64° (89.62°), γ = 108.77° (108.71°), and no atom shifted by more than 0.009 Å within the cell.", "Formation energy: −1.323 eV per atom (−1.317).", "Volume: 13.58 Å³ per atom (13.60).", "Gap: 0.82 eV (0.85).", "Net moment: 0.00 μB per formula unit (0.00).", "Largest site moment: 0.72 μB (0.72).", "Magnetism: antiferromagnetic, with no net moment. Spins are parallel out to 3.79 Å, and opposed in all of the Au–Cu pairs at 3.82 Å and in none at 4.78 Å. The spins form alternating (1 −1 1) layers, 3.8 Å apart. The pairs that F bridges at over 140° are Au–F–Cu at 3.82 Å (141°), all opposed. The moments within atomic spheres, whose radii are about 0.4 of each atom's shortest bond and so grow with it, are Cu ±0.72, Au ±0.50, F1 ±0.08, F2 ±0.06, F3 ±0.04 μB.", "This is the lowest state found from 21 collinear starts. On one structure close to the final one, rougher runs with fewer k-points give the states these energies in meV per Cu or Au atom, by the share of Au–Cu pairs that are opposed: this order (none at 3.78 Å, all at 3.82 Å and none at 4.80 Å), −53; none at 3.78 Å, all at 3.82 Å and all at 4.80 Å, −51; all at 3.78 Å, all at 3.82 Å and none at 4.80 Å, −46; Au opposed to Cu (all at 3.78 Å, all at 3.82 Å and all at 4.80 Å), −45; parallel, 0. With each relaxed and with the full k-points, this state lies 29 meV per Cu or Au atom below parallel spins. In the rougher runs, another order lies only 7.7 meV per Cu or Au atom above this one, and has a gap in r²SCAN that is about 0.3 eV narrower. The list leaves out further states, from +0.3 up."], "run_times": {"this_calculation": ["The learned potential PET-OMat, finite-difference Hessian to precondition DFT's relaxation, 6 runs: from 8 s (10 atoms) to 13 s (40 atoms) on 4 vCPUs, summing to 63 s."]}}], "notes_on_the_results": {"notes": ["Through its 5 F, Ag shares edges with 2 Ag and 1 Cu, and corners with 3 Cu and 3 Au. Through its 6 F, Cu shares edges with 2 Ag, and corners with 6 Ag and 4 Au. Through its 4 F, Au shares corners with 6 Ag and 4 Cu.", "Without a U, the gap in r²SCAN of a compound with moments on an open d shell can be several times too narrow."]}, "run_times": {"relaxation_and_ground_state": ["The learned potential PET-MAD, first guess at the structure, which DFT may not use (10 atoms): 18 s on 4 vCPUs (AMD EPYC).", "Our DFT code, r²SCAN single point (10 atoms, 64 k-points, spin-polarised): 35 s on 4 vCPUs (AMD EPYC).", "Our DFT code, r²SCAN single point, 3 runs (20 atoms, spin-polarised, light settings): from 22 s (90 k-points) to 29 s (75 k-points) on 16 vCPUs (AMD EPYC), summing to 76 s.", "Our DFT code, r²SCAN relaxation, 2 runs (spin-polarised): 29 s (10 atoms, 150 k-points, 9 steps) and 38 s (20 atoms, 144 k-points, 6 steps) on 16 vCPUs (AMD EPYC).", "Our DFT code, r²SCAN single point, 18 runs (spin-polarised): from 6 s (10 atoms, 150 k-points, light settings) to 24 s (20 atoms, 80 k-points, light settings) on 16 vCPUs (AMD EPYC), summing to 3.8 min.", "Our DFT code, r²SCAN single point (10 atoms, 150 k-points, light settings): 11 s on 4 vCPUs (AMD EPYC).", "Our DFT code, r²SCAN single point with band energies, 4 runs (20 atoms, spin-polarised): from 11 s (48 k-points, bands at 15 k-points) to 63 s (144 k-points, bands at 266 k-points) on 16 vCPUs (AMD EPYC), summing to 2.1 min.", "Our DFT code, r²SCAN+SOC single point with band energies (20 atoms, 48 k-points, bands at 15 k-points): 45 s on 16 vCPUs (AMD EPYC).", "Together these used 2.5 vCPU-hours."]}}